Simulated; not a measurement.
{"formula": "BaRuO3", "space_group": "R-3m", "property": "the electronic and static permittivities, Born charges and optical vibrations at Γ", "method": {"name": "the dielectric response, starting from the crystal as relaxed in HSEsol", "program": "our DFT code", "run_in": "HSEsol", "as_run": ["Our DFT code calculated the response to a field and the vibrations at Γ by perturbation theory in HSEsol, for the relaxed crystal, in its magnetic order. The force constants come from a coarser k-mesh than usual, on which soft polar vibrations come out too soft."], "by_quantity": ["birefringence: HSEsol, of the electrons alone, at long wavelengths; in size", "refractive index: HSEsol, of the electrons alone, at long wavelengths"], "in_general": "Perturbation theory gives the electronic permittivity and, except in most magnets, the Born charges. Where it can't take the ground state's functional, another stands in. Harmonic vibrations give the ions' part. Against measurements, r²SCAN's electronic permittivity was typically 5% off (HSE06's 2%), at worst 31% high or 66% low, and the top frequency 3%. Across 120 crystals, r²SCAN's static permittivity was typically 4% off below 20, and 21% above. Our DFT code gives the electrons' response and force constants. A repeat uses VASP. Our own scripts take slopes where runs give only forces or Berry phases, impose symmetry and sum rules, find the modes, and apply Gonze and Lee's formulas."}, "caution": "Some of these results are doubtful; see the notes after them.", "structure": {"cell": {"a": 5.687, "c": 21.311}, "sites": [["Ba", "3a", 0, 0, 0], ["Ba", "6c", 0, 0, 0.2186], ["Ru", "3b", 0, 0, 0.5], ["Ru", "6c", 0, 0, 0.3842], ["O", "9e", 0.5, 0, 0], ["O", "18h", 0.1564, 0.8436, 0.5606]], "relaxed_in": "HSEsol", "starting_structure": "a calculated one from the Materials Project"}, "values": {"electronic_permittivity": 9.48, "static_permittivity": 30.2, "refractive_index": 3.079, "birefringence": 1.683, "lowest_optical_vibration_at_Γ_in_cm⁻¹": 61, "highest_vibration_at_Γ_without_the_longitudinal_shift_in_cm⁻¹": 731, "highest_vibration_at_Γ_with_the_longitudinal_shift_in_cm⁻¹": 788}, "notes_on_the_results": {"notes": ["Our DFT code calculated the response to a field and the vibrations at Γ by perturbation theory in HSEsol, for the relaxed crystal, in its magnetic order. The force constants come from a coarser k-mesh than usual, on which soft polar vibrations come out too soft.", "Electronic permittivity ε∞, with the ions held: 5.83 in the plane of a and b and 16.78 along c, with a mean of 9.48. Well below the gap and above the vibrations, the mean gives a refractive index of 3.079, and the birefringence is 1.683, with the higher index for a field along c.", "Born charges in e, as means over directions: Ba1 +3.09, Ba2 +3.00, Ru1 +5.01 (principal values +1.37, +1.37 and +12.30), Ru2 +4.71 (principal values +3.19, +5.47 and +5.47), O1 −3.89 (principal values −9.09, −1.65 and −0.94), O2 −1.97 (principal values −3.12, −1.46 and −1.34).", "Static permittivity, with the ions free and the cell held: 18.8 in the plane of a and b and 53.0 along c, with a mean of 30.2. Of the 20.7 that the ions add to the mean, 5.66 comes from the vibration at 76 cm⁻¹ (kinetic energy 53% Ba, 31% Ru and 17% O), 3.07 from that at 129 cm⁻¹ (66% Ba, 19% Ru and 15% O) and 2.67 from that at 454 cm⁻¹ (74% O and 26% Ru). The lowest vibration that adds 0.1 or more is at 61 cm⁻¹ (57% O, 23% Ru and 20% Ba), and adds 0.69. The polar vibrations' mean frequency, weighted by what each adds and taken over inverse squares, is 116 cm⁻¹.", "Optical vibrations at Γ, without the longitudinal shift, run from 61 to 731 cm⁻¹, and number 42. The lowest one's kinetic energy is 57% O, 23% Ru and 20% Ba, and the highest one's 97% O. With the field that a long polar wave brings, the highest frequency in any direction is 788 cm⁻¹."]}, "run_times": {"this_calculation": ["Our DFT code, HSEsol DFPT Γ-point phonons with their ground state (15 atoms, 25 k-points, spin-polarised): 70 min on 16 vCPUs (Intel Xeon).", "Our DFT code, HSEsol single point (15 atoms, 49 k-points, spin-polarised): 4.7 min on 16 vCPUs (Intel Xeon).", "Our DFT code, HSEsol DFPT permittivity and Born charges with their ground state, 2 runs (15 atoms, spin-polarised): 15 min (49 k-points) and 2.3 h (196 k-points) on 32 vCPUs.", "Together these used 103 vCPU-hours."]}}